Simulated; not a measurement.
{"formula": "MgCl2·H2O", "space_group": "Pnma", "property": "lattice thermal conductivity", "of": {"temperature_K": 600}, "method": {"name": "the phonons' Boltzmann equation with three-phonon, four-phonon and isotope scattering, and wave-like tunnelling between branches, on forces from r²SCAN+rVV10", "program": "The DFT code, phono3py 4.13 and FourPhonon 1.3, with our own scripts for the force constants", "known_error": "In our tests near 300 K, some in PBEsol, crystals that were too anharmonic for this method or had imaginary modes came out at 0.3 to 4 times the measured value."}, "notes": ["An element's sites are numbered in the order in which the structure lists them.", "Wavevectors q are in the reciprocal axes of the conventional cell.", "The remaining notes are on the crystal's structure and ground state.", "The gap in r²SCAN+rVV10 is typically 20 to 30% too narrow, by our tests."], "caution": "Some of these results are doubtful; see the notes after them.", "structure": {"cell": {"a": 8.827, "b": 3.61, "c": 11.238}, "sites": [["Mg", "4c", 0.1839, 0.25, 0.0216], ["O", "4c", 0.3357, 0.25, 0.1531], ["H", "4c", 0.3106, 0.25, 0.2373], ["H", "4c", 0.4452, 0.25, 0.1447], ["Cl", "4c", 0.1873, 0.25, 0.4098], ["Cl", "4c", 0.4672, 0.25, 0.627]], "relaxed_in": "r²SCAN+rVV10", "starting_structure": "a measured one from the Crystallography Open Database"}, "values": {"conductivity_W_per_m_K": null}, "ground_state": {"method": "r²SCAN+rVV10", "program": "dft", "energy_above_hull_meV_per_atom": 0, "magnetic_order": "none"}, "notes_on_the_results": {"notes": ["The conductivity isn't settled, since the calculation gives its phonons a mean width of 90.0% of their frequencies, counting none as over 100%, which is too wide for the method, whose limit is 8%. That width may be the method's error, since the crystal has stiff bonds, with phonons up to 3662 cm⁻¹, and where such bonds swing, as in a molecular ion, this method can overstate four-phonon scattering. Without four-phonon scattering, whose calculated rates are unsure once they are so high, the mean width would be 7.0%. The fitted force constants give no imaginary phonon.", "Much of the heat would pass by tunnelling between modes, which this method overestimates in a crystal of weakly bound layers, chains or molecules. The solution itself came to 1.23 W/(m K), as a mean over directions. That and the figures below may be far off, and count as no values. In our tests, crystals that were too anharmonic mostly came out at 0.4 to 0.9 times their measured conductivities, but CuI at 4 times. The force constants were fitted to the forces in 58 randomly displaced supercells, with Born charges found by perturbation theory with r²SCAN.", "By direction, the solution came to 1.76 W/(m K) along a, 0.15 along b and 1.79 along c. The lowest isn't settled, since much of it is tunnelling between modes, which this method overestimates across weakly bound layers or chains. The middle principal value, 1.76, may be too high, since 95% of it is tunnelling between modes, which this method overestimates across weakly bound chains or molecules.", "The heat capacity is 2.27 MJ/(m³ K). In displacements as large as classical thermal motion's, the cubic forces are 29% of the harmonic ones. The strongest bonds set that figure, which says little of a loosely held atom. Over all the modes, most of which carry little heat, the phonons' widths are on average 90.0% of their frequencies, and would be 7.0% without four-phonon scattering. Four-phonon collisions make 49% of the scattering of those that carry the heat.", "Half of the heat is carried by phonons below 44 cm⁻¹, and nine tenths below 137, in a spectrum that reaches 3662 and whose widest gap runs from 1622 to 3557. Half is carried by free paths of over 4.7 nm, in modes that hold 0.06% of the heat capacity. Half is carried by phonons that are faster than 4.0 km/s, and half by those that live longer than 1.7 ps. These medians follow whichever modes still carry the heat, so more scattering can raise them.", "By frequency, 42% of the heat is carried below 40 cm⁻¹, and from there, in steps of 20 cm⁻¹, the shares are 35, 4, 4, 1, 4, 2, 2 and 1%, with 4% above 200. By branch, counted from the lowest at each wavevector, the first 6 carry 2, 5, 32, 33, 10 and 1%, and the other 66 together 18%.", "These are the 8 modes with the largest shares of the heat on this mesh of 325 wavevectors, each with its number of equivalent wavevectors, its frequency, speed and lifetime, and their joint share: branch 3 at q = (0, 0, 1/5), ×2, 28 cm⁻¹, 4.5 km/s, 5.4 ps, 17.7%; branch 4 at q = (1/5, 0, 0), ×2, 39 cm⁻¹, 4.5 km/s, 3.2 ps, 15.0%; branch 4 at q = (1/5, 0, 1/5), ×4, 45 cm⁻¹, 4.3 km/s, 1.9 ps, 12.5%; branch 5 at q = (0, 0, 2/5), ×2, 54 cm⁻¹, 4.0 km/s, 2.0 ps, 4.3%; branch 5 at q = (1/5, 0, 2/5), ×4, 60 cm⁻¹, 3.3 km/s, 1.3 ps, 3.8%; branch 3 at q = (1/5, 0, 2/5), ×4, 41 cm⁻¹, 3.0 km/s, 1.6 ps, 3.7%; branch 3 at q = (1/5, 0, 1/5), ×4, 28 cm⁻¹, 3.1 km/s, 0.66 ps, 2.1%; branch 3 at q = (2/5, 0, 1/5), ×4, 42 cm⁻¹, 2.8 km/s, 1.0 ps, 2.1%. The modes nearest Γ also stand for the longer waves that the mesh misses, so their shares, and those of the lowest frequencies, depend on the mesh. The four-phonon rates are sampled at random, so the lifetime and share of a mode that is scattered mostly that way can be far off.", "It would be 87% higher without four-phonon scattering, the same with one isotope of each element, and the same by relaxation times. Tunnelling between modes gives 95% of it, or 1.2 W/(m K), which is left out of the shares of the heat above. In grains of 100 nm, whose walls scatter every phonon, it is 1.23 W/(m K), or 100% as much. That includes 1.2 W/(m K) of tunnelling, which was calculated again with the walls' scattering added to the modes' widths. Of the heat in those grains, tunnelling aside, half is carried below 44 cm⁻¹ and nine tenths below 148, and the lowest three branches carry 37%. Tunnelling isn't calculated again for the mean values without four-phonon scattering and with one isotope of each element, but is held at 1.2 W/(m K).", "By the fitted force constants, the lowest optical mode at Γ is 34 cm⁻¹, moving the atoms mostly along b, with 63% of its kinetic energy on Cl (32% on Cl1 and 31% on Cl2), 23% on Mg and 13% on O; and the lowest mode of the waves that double the cell, at q = (1/2, 0, 0), is 16 cm⁻¹, moving the atoms mostly along b, with 59% of its kinetic energy on Cl (32% on Cl1 and 27% on Cl2), 21% on Mg and 20% on O. Under 40 cm⁻¹ the fit can be off by tens of cm⁻¹, and can hide a weak instability. A mode can be low because its atoms are heavy, so these shares needn't show which atom is held most loosely.", "At 600 K its phonons are strongly damped. Heat then also shifts their frequencies, which is left out, and can change the value by a third or more. The widths and the four-phonon share may be too high, and the conductivity too low, since the crystal has stiff bonds, with phonons up to 3662 cm⁻¹, and where such bonds swing, as in a molecular ion, this method can overstate four-phonon scattering. Hydrogen's zero-point motion is large, and its effect on the force constants is left out. In our test, r²SCAN gave LiH 1.5 times its measured conductivity, and NaH 3 times a pressed pellet's.", "In its harmonic spectrum, by frozen waves, a mode at Γ or on the zone's boundary is too soft, beside the calculation's noise, to be sure of its frequency or that it's real."]}, "run_times": {"this_property": ["Drawing of randomly displaced supercells: 2 s on 4 vCPUs (AMD EPYC).", "r²SCAN+rVV10 single point, 62 runs: from 7 s (72 atoms, 4 k-points) to 20 s (120 atoms, 2×2×2 k-mesh) on 16 vCPUs (AMD EPYC), summing to 11 min.", "r²SCAN DFPT permittivity and Born charges with their ground state (24 atoms, 32 k-points, further k-points of its own for the field's response): 19 s on 16 vCPUs (AMD EPYC).", "phono3py and FourPhonon, phonon Boltzmann transport with three-phonon scattering and randomly sampled four-phonon processes, after a fit of force constants to given forces (24 atoms, 325 three-phonon q-points): 5.5 min on 16 vCPUs (AMD EPYC).", "Together these used 4.5 vCPU-hours."]}}